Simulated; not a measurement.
{"material": "amorphous Ga₀.₇Hf₀.₃O₁.₆₅ on GaN", "family": "amorphous insulators on GaN and silicon carbide", "design": {"channel": "GaN", "host": "Ga", "guest": "Hf", "share": 0.3, "nitrogen": 0}, "what": "one cell of amorphous Ga₀.₇Hf₀.₃O₁.₆₅", "formula": "Ga30Hf13O71", "method": "Quenched from the melt with the learned potential PET-MAD, which also gave the vibrations, and relaxed with its cell in r²SCAN (our DFT code). The gap with vibrations is from one snapshot, so its difference from the gap at rest is noisy. A gap is at Γ. It passes over one filled level for every 20 anions, and up to as many empty ones that are spread over fewer than ten atoms. The optical permittivity is from r²SCAN in VASP.", "check_against_measurements": {"summary": "Barriers for holes were compared with 18 photoemission values from three groups, mostly of simple oxides on GaN. A change of insulator within one group's values was 0.63 eV off, against 1.03 eV for predicting no change, but among the metal oxides alone it was hardly better than predicting no change. Barriers for electrons failed the same check (1.6 eV off, no better than no change), and oxynitrides, the interface's own dipole and the other properties are unchecked.", "properties": {"barrier for holes": {"bar": "missed, with an error in a change of 0.63 eV, where 0.5 was allowed and predicting no change gives 1.03", "least_change_taken_as_resolved": "0.65 eV"}}, "failed": {"barrier for electrons": "an error in a change of 1.63 eV, against a bar of 0.50 and 1.60 for predicting no change"}}, "known_limit": "Against 12 measured cases on GaN and SiC, ten of this method's conduction edges were within about 0.8 eV, as often high as low. MgO's was about 3 eV too low, and that of an oxide of Al and Ti 1.5 eV too high. So a change in the barrier for electrons between insulators was no better than predicting none.", "caveats": ["By our own rule, a cell is partly crystallised if its cations' strongest Bragg peak is over half a perfect crystal's. Glassy ones have 0.15 to 0.4 of it, and some lie between.", "The hybrid's gaps of these glasses can miss those of real films by about 2 eV either way. Silica's is 9.9 eV against a measured 8.9 (Afanas'ev and Stesmans, 2000), and MgO's barriers on GaN are 2.3 eV for holes and 0.1 for electrons, against a measured 1.2 and 2.8 (Supardan and colleagues, 2019)."], "quench_ps": 14.7, "partly_crystallised": false, "density_g_cm3": 6.482, "optical_permittivity_zz": 3.665, "gap_ev": {"r2scan": 3.303, "hse06": 4.412, "dielectric_dependent_pbe0": 5.379, "dielectric_dependent_pbe0_with_vibrations": 5.119}, "cations": {"Ga": {"anions_around": 4.5, "median_bond_angstrom": 1.886}, "Hf": {"anions_around": 6.538, "median_bond_angstrom": 2.118}}, "largest_force_left_ev_angstrom": 0.042, "structure_from_learned_potential": {"lattice_angstrom": [[11.273, 0.0, 0.0], [0.0, 11.273, 0.0], [0.0, 0.0, 11.273]], "sites_fractional": [["Ga", 0.8852, 0.518, 0.4716], ["O", 0.4799, 0.4729, 0.1322], ["O", 0.9411, 0.243, 0.2552], ["O", 0.7521, 0.5851, 0.4042], ["O", 0.4813, 0.7212, 0.0558], ["O", 0.3681, 0.6861, 0.2826], ["Ga", 0.5861, 0.7115, 0.7595], ["Ga", 0.3386, 0.2225, 0.7023], ["O", 0.236, 0.5953, 0.4568], ["Hf", 0.9901, 0.8092, 0.3787], ["O", 0.0004, 0.6368, 0.0634], ["O", 0.2803, 0.6344, 0.004], ["Hf", 0.1914, 0.9928, 0.0664], ["Hf", 0.7708, 0.9943, 0.5227], ["O", 0.8843, 0.7675, 0.2447], ["O", 0.3996, 0.1341, 0.8298], ["O", 0.4912, 0.3042, 0.7043], ["Hf", 0.2685, 0.8375, 0.3124], ["O", 0.2946, 0.323, 0.0119], ["O", 0.1757, 0.8355, 0.4757], ["Ga", 0.4008, 0.6076, 0.4367], ["Ga", 0.4842, 0.3757, 0.2617], ["O", 0.3694, 0.2573, 0.2453], ["O", 0.4442, 0.4536, 0.3939], ["Ga", 0.733, 0.2803, 0.3906], ["Ga", 0.3838, 0.7578, 0.9315], ["O", 0.9442, 0.5147, 0.2979], ["O", 0.5818, 0.13, 0.2255], ["O", 0.1299, 0.4796, 0.8765], ["O", 0.5512, 0.3107, 0.9673], ["O", 0.4847, 0.7389, 0.4749], ["O", 0.8577, 0.3543, 0.4792], ["O", 0.3571, 0.9826, 0.307], ["O", 0.8708, 0.4938, 0.9015], ["Ga", 0.9316, 0.2627, 0.0982], ["Ga", 0.3511, 0.5747, 0.7146], ["O", 0.0151, 0.6416, 0.466], ["O", 0.4479, 0.53, 0.5963], ["O", 0.6116, 0.2917, 0.5056], ["Ga", 0.4741, 0.3763, 0.5395], ["Ga", 0.5548, 0.4137, 0.8292], ["O", 0.8102, 0.9219, 0.6893], ["Hf", 0.2054, 0.3094, 0.1707], ["O", 0.7403, 0.5012, 0.0877], ["O", 0.1637, 0.0726, 0.905], ["O", 0.1346, 0.1375, 0.1662], ["Ga", 0.611, 0.7798, 0.1266], ["Ga", 0.6574, 0.3609, 0.0923], ["O", 0.0459, 0.878, 0.0454], ["O", 0.3634, 0.0873, 0.07], ["Ga", 0.947, 0.2586, 0.5951], ["Ga", 0.7975, 0.1393, 0.9355], ["Ga", 0.276, 0.4736, 0.9497], ["Hf", 0.6545, 0.7425, 0.4405], ["O", 0.0845, 0.361, 0.5614], ["Ga", 0.1161, 0.422, 0.7171], ["O", 0.8812, 0.5572, 0.6389], ["O", 0.1895, 0.5777, 0.6835], ["Ga", 0.125, 0.7338, 0.0975], ["Ga", 0.0699, 0.1831, 0.8251], ["Ga", 0.7581, 0.6092, 0.9406], ["O", 0.8226, 0.9752, 0.9422], ["Ga", 0.1404, 0.6904, 0.5681], ["O", 0.877, 0.0084, 0.2007], ["O", 0.1198, 0.7101, 0.2665], ["O", 0.2929, 0.8888, 0.9178], ["O", 0.1242, 0.1269, 0.4525], ["O", 0.638, 0.6928, 0.2612], ["O", 0.6703, 0.9162, 0.3889], ["O", 0.7593, 0.7202, 0.0627], ["O", 0.651, 0.3544, 0.2621], ["O", 0.6208, 0.5704, 0.8504], ["O", 0.2572, 0.8359, 0.1301], ["O", 0.8125, 0.1646, 0.6052], ["O", 0.9597, 0.9797, 0.4585], ["O", 0.7711, 0.2435, 0.0598], ["Ga", 0.4144, 0.2127, 0.975], ["O", 0.6815, 0.9219, 0.1315], ["Hf", 0.1068, 0.989, 0.5814], ["Hf", 0.1229, 0.5376, 0.3245], ["Hf", 0.6484, 0.1981, 0.666], ["O", 0.7787, 0.1222, 0.3796], ["O", 0.8187, 0.7221, 0.8331], ["O", 0.1982, 0.2814, 0.7668], ["Hf", 0.7995, 0.6055, 0.2249], ["O", 0.0274, 0.1169, 0.6789], ["O", 0.6776, 0.7168, 0.6268], ["O", 0.0428, 0.8128, 0.6498], ["O", 0.1626, 0.3562, 0.3383], ["O", 0.6179, 0.0416, 0.5997], ["O", 0.3371, 0.2725, 0.5445], ["O", 0.0488, 0.3735, 0.0814], ["Ga", 0.7122, 0.9428, 0.819], ["Ga", 0.3835, 0.6035, 0.1445], ["O", 0.8357, 0.802, 0.4895], ["O", 0.4159, 0.7115, 0.7753], ["Hf", 0.0033, 0.0884, 0.3067], ["O", 0.5905, 0.8458, 0.8515], ["Ga", 0.8379, 0.4451, 0.7507], ["O", 0.9544, 0.1908, 0.9432], ["Ga", 0.1922, 0.2739, 0.473], ["Ga", 0.292, 0.0091, 0.8161], ["Hf", 0.8662, 0.8749, 0.0835], ["Ga", 0.0108, 0.5001, 0.9833], ["O", 0.6819, 0.1116, 0.827], ["O", 0.3905, 0.469, 0.8343], ["O", 0.0999, 0.9325, 0.2799], ["O", 0.2613, 0.0366, 0.6605], ["Ga", 0.6988, 0.0249, 0.2609], ["O", 0.2303, 0.4975, 0.1806], ["O", 0.9644, 0.3393, 0.7438], ["Hf", 0.8639, 0.7477, 0.6693], ["Ga", 0.4281, 0.0991, 0.2254], ["O", 0.7022, 0.3597, 0.7577]]}, "structure_after_r2scan": {"lattice_angstrom": [[11.043, 0.076, 0.001], [0.076, 10.991, 0.11], [0.001, 0.11, 11.711]], "sites_fractional": [["Ga", 0.8785, 0.528, 0.4824], ["O", 0.4926, 0.4454, 0.1431], ["O", 0.9447, 0.2407, 0.2377], ["O", 0.7413, 0.589, 0.4138], ["O", 0.4858, 0.7141, 0.0599], ["O", 0.3714, 0.6674, 0.2725], ["Ga", 0.5873, 0.7197, 0.7611], ["Ga", 0.3404, 0.2068, 0.6977], ["O", 0.2333, 0.5847, 0.4496], ["Hf", 0.9826, 0.8104, 0.3762], ["O", 0.0036, 0.6492, 0.0525], ["O", 0.3027, 0.6087, 0.9976], ["Hf", 0.1987, 0.9915, 0.0607], ["Hf", 0.771, 0.0002, 0.5232], ["O", 0.8757, 0.7598, 0.2491], ["O", 0.4019, 0.1254, 0.8311], ["O", 0.492, 0.2966, 0.6982], ["Hf", 0.2787, 0.8238, 0.3169], ["O", 0.2949, 0.3177, 0.0118], ["O", 0.1828, 0.8314, 0.4767], ["Ga", 0.4008, 0.5935, 0.4239], ["Ga", 0.5052, 0.3421, 0.2738], ["O", 0.3592, 0.2513, 0.2487], ["O", 0.4458, 0.4339, 0.3901], ["Ga", 0.7455, 0.2974, 0.3973], ["Ga", 0.3926, 0.7431, 0.9316], ["O", 0.9355, 0.5152, 0.297], ["O", 0.5744, 0.163, 0.2438], ["O", 0.1292, 0.4832, 0.866], ["O", 0.5501, 0.3116, 0.9576], ["O", 0.4608, 0.7455, 0.455], ["O", 0.8729, 0.3612, 0.4824], ["O", 0.3748, 0.9661, 0.2963], ["O", 0.8716, 0.5093, 0.8982], ["Ga", 0.9267, 0.2697, 0.0882], ["Ga", 0.3581, 0.5771, 0.703], ["O", 0.011, 0.6383, 0.4648], ["O", 0.4489, 0.5309, 0.5831], ["O", 0.6246, 0.3005, 0.5102], ["Ga", 0.4759, 0.3702, 0.5392], ["Ga", 0.5568, 0.4117, 0.823], ["O", 0.8107, 0.9305, 0.6902], ["Hf", 0.2037, 0.3109, 0.1688], ["O", 0.7393, 0.5101, 0.082], ["O", 0.1641, 0.067, 0.9031], ["O", 0.1429, 0.1297, 0.1649], ["Ga", 0.6011, 0.7914, 0.1364], ["Ga", 0.6446, 0.3747, 0.087], ["O", 0.0372, 0.8946, 0.064], ["O", 0.3762, 0.0807, 0.0679], ["Ga", 0.956, 0.26, 0.5977], ["Ga", 0.7891, 0.1452, 0.9354], ["Ga", 0.279, 0.4609, 0.9301], ["Hf", 0.6401, 0.7508, 0.4418], ["O", 0.096, 0.3594, 0.5633], ["Ga", 0.1231, 0.4212, 0.7131], ["O", 0.8768, 0.5636, 0.6435], ["O", 0.1935, 0.5771, 0.6743], ["Ga", 0.1123, 0.7448, 0.1152], ["Ga", 0.0687, 0.1817, 0.823], ["Ga", 0.7515, 0.622, 0.9451], ["O", 0.8146, 0.9763, 0.9553], ["Ga", 0.1419, 0.686, 0.56], ["O", 0.8719, 0.0047, 0.225], ["O", 0.1151, 0.708, 0.2726], ["O", 0.2945, 0.8773, 0.9243], ["O", 0.1312, 0.123, 0.4537], ["O", 0.6291, 0.701, 0.2678], ["O", 0.6645, 0.9269, 0.3921], ["O", 0.7491, 0.7343, 0.0649], ["O", 0.6795, 0.3806, 0.2698], ["O", 0.617, 0.5733, 0.8531], ["O", 0.2552, 0.8302, 0.1359], ["O", 0.8192, 0.1666, 0.6029], ["O", 0.9617, 0.9816, 0.4614], ["O", 0.7617, 0.249, 0.057], ["Ga", 0.4172, 0.2068, 0.9672], ["O", 0.6656, 0.9415, 0.1469], ["Hf", 0.11, 0.9847, 0.58], ["Hf", 0.1159, 0.5295, 0.3261], ["Hf", 0.6533, 0.1977, 0.6671], ["O", 0.7811, 0.1337, 0.3854], ["O", 0.7968, 0.7391, 0.8279], ["O", 0.2042, 0.2783, 0.7676], ["Hf", 0.782, 0.5939, 0.2345], ["O", 0.0342, 0.1142, 0.6797], ["O", 0.6634, 0.727, 0.623], ["O", 0.0409, 0.8093, 0.6439], ["O", 0.1501, 0.3439, 0.335], ["O", 0.6146, 0.0467, 0.5951], ["O", 0.3419, 0.261, 0.5439], ["O", 0.0481, 0.3802, 0.0732], ["Ga", 0.721, 0.933, 0.827], ["Ga", 0.3861, 0.5828, 0.1403], ["O", 0.8296, 0.8052, 0.4943], ["O", 0.4136, 0.7118, 0.774], ["Hf", 0.0133, 0.092, 0.3086], ["O", 0.5786, 0.8556, 0.8493], ["Ga", 0.8407, 0.451, 0.7574], ["O", 0.95, 0.1964, 0.9381], ["Ga", 0.1994, 0.2735, 0.4686], ["Ga", 0.2958, 0.9964, 0.8185], ["Hf", 0.856, 0.8828, 0.1008], ["Ga", 0.0157, 0.5111, 0.9759], ["O", 0.6857, 0.1103, 0.822], ["O", 0.3904, 0.4605, 0.8152], ["O", 0.1018, 0.9289, 0.2914], ["O", 0.268, 0.0295, 0.6669], ["Ga", 0.6983, 0.0427, 0.2721], ["O", 0.2287, 0.4954, 0.1874], ["O", 0.9686, 0.3415, 0.7404], ["Hf", 0.8584, 0.7544, 0.6665], ["Ga", 0.4251, 0.0974, 0.2203], ["O", 0.705, 0.3627, 0.7565]]}, "run_times": ["r²SCAN and HSE06 on the channel's crystal in our DFT code (4 atoms): 11 s on 16 vCPUs (Intel Xeon).", "melt, quench and vibrations of the glass with PET-MAD, 6 runs (114 atoms): 2,426 to 3,129 s each on 4 vCPUs (AMD EPYC).", "r²SCAN relaxation of the glass in our DFT code, 6 runs (114 atoms): 169 to 341 s each on 16 vCPUs (AMD EPYC, Intel Xeon).", "levels of the glass in our DFT code, once with HSE06 and twice with dielectric-dependent PBE0, 6 runs (114 atoms): 512 to 925 s each on 16 vCPUs (AMD EPYC, Intel Xeon).", "melt and quench of the insulator on the channel with PET-MAD, 10 runs (299 atoms): 1,456 to 3,195 s each on 16 vCPUs (AMD EPYC).", "r²SCAN relaxation of the stack in our DFT code, 10 runs (389 atoms): 411 to 1,164 s each on 16 vCPUs (AMD EPYC, Intel Xeon)."]}